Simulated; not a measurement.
{"formula": "Ca3Y4Se8", "space_group": "C2/m", "property": "plasma frequency and Fermi velocity", "method": {"name": "r²SCAN+rVV10", "program": "The DFT code and BoltzTraP2 26.3.1", "known_error": "In our tests on 28 metals, its plasma frequencies missed the measured ones by 13% in the median and were mostly too high, most of all in the magnets Fe and FeSn, at 1.7 and 2.6 times the measured."}, "notes": ["BoltzTraP2 interpolated the bands from 1098 irreducible k-points. The sums over the Fermi surface are at 300 K, without spin–orbit coupling. The plasma frequency is Drude's, unscreened. All electrons are taken to have one mean free path λ, which isn't calculated. Correlations that make electrons heavier are left out."], "values": {"plasma_frequency_eV": 3.4, "rms_fermi_velocity_1e5_m_per_s": 7.03, "resistivity_times_mean_free_path_1e-16_ohm_m2": 30.0, "lowest_plasma_frequency_eV": 3.15, "highest_plasma_frequency_eV": 3.58, "resistivity_times_mean_free_path_along_best_axis_1e-16_ohm_m2": 27.9, "resistivity_times_mean_free_path_along_worst_axis_1e-16_ohm_m2": 33.6}, "structure": {"cell": {"a": 11.541, "b": 11.572, "c": 8.157, "beta": 134.68}, "sites": [["Ca", "2a", 0, 0, 0], ["Ca", "4e", 0.25, 0.25, 0], ["Y", "2b", 0, 0.5, 0], ["Y", "2d", 0, 0.5, 0.5], ["Y", "4f", 0.25, 0.25, 0.5], ["Se", "4g", 0, 0.2513, 0], ["Se", "4h", 0, 0.2511, 0.5], ["Se", "4i", 0.2511, 0, 0.5036], ["Se", "4i", 0.2566, 0, 0.0072]], "relaxed_in": "r²SCAN+rVV10", "starting_structure": "a calculated one from the Alexandria database"}, "ground_state": {"method": "r²SCAN+rVV10", "program": "dft", "energy_above_hull_meV_per_atom": 21, "magnetic_order": "none"}, "notes_on_the_results": {"notes": ["The plasma frequency is 3.58 eV at 4° from the normal to the ab plane, 3.46 along b and 3.15 at 4° from a, with a root mean square of 3.40. On their own k-mesh, these sums have 0.23 states per eV and atom at the Fermi level.", "The resistivity times λ is 27.9 × 10⁻¹⁶ Ω m² at 3° from the normal to the ab plane, 29.2 along b and 33.6 at 3° from a, with a harmonic mean of 30.0."]}, "run_times": {"this_property": ["r²SCAN+rVV10 single point with band energies, 7 runs (15 atoms, 5×5×5 k-mesh): from 14 s (bands at 60 k-points) to 86 s (bands at 1,098 k-points) on 16 vCPUs, summing to 4.9 min.", "BoltzTraP2, band interpolation and Boltzmann transport, 4 runs (15 atoms, 3 bands): from 3 s (60 irreducible k-points) to 6 s (1,098 irreducible k-points) on 4 vCPUs (AMD EPYC), summing to 15 s.", "Together these used 79 vCPU-minutes."]}}